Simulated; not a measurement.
{"formula": "La6SbAs3S2", "space_group": "C2/m", "property": "electric field gradients and quadrupole couplings", "method": {"name": "r²SCAN+rVV10", "program": "dft", "known_error": "In our tests on 74 crystals, 83 quadrupole couplings of various elements lay typically 10% from the measured ones, and within 25% four times in five, though small ones can be far off."}, "notes": ["The gradients are for atoms at rest. Vzz is the tensor's principal value of largest size. A coupling is the size of eQVzz/h, for the isotope's tabulated quadrupole moment Q (Stone, IAEA, INDC(NDS)-0833, 2021). A site's number counts its element's sites in the structure's order.", "Spin–orbit coupling is left out, which can move the gradients at and beside Sb. In our tests it moved some heavy elements' by next to nothing, and Bi's in Bi₂Se₃ by over half."], "caution": "Some of these results are doubtful; see the notes after them.", "values": {"sites": {"La1": {"Vzz_1e21_V_per_m2": 0.97, "asymmetry": 0.55, "isotope": "139La", "quadrupole_coupling_size_MHz": 4.83, "highest_NQR_line_MHz": 1.0}, "La2": {"Vzz_1e21_V_per_m2": -7.26, "asymmetry": 0.0, "isotope": "139La", "quadrupole_coupling_size_MHz": 36.2, "highest_NQR_line_MHz": 7.75}, "La3": {"Vzz_1e21_V_per_m2": 7.23, "asymmetry": 0.08, "isotope": "139La", "quadrupole_coupling_size_MHz": 36.0, "highest_NQR_line_MHz": 7.71}, "Sb": {"Vzz_1e21_V_per_m2": 1.82, "asymmetry": 0.7, "isotope": "121Sb", "quadrupole_coupling_size_MHz": 23.9, "highest_NQR_line_MHz": 6.65}, "As1": {"Vzz_1e21_V_per_m2": 1.88, "asymmetry": 0.21, "Vzz_axis": "at 77° to its shortest bond (to La)", "isotope": "75As", "quadrupole_coupling_size_MHz": 14.1, "highest_NQR_line_MHz": 7.12}, "As2": {"Vzz_1e21_V_per_m2": 1.1, "asymmetry": 0.71, "Vzz_axis": "at 78° to its shortest bond (to La)", "isotope": "75As", "quadrupole_coupling_size_MHz": 8.26, "highest_NQR_line_MHz": 4.46}, "S": {"Vzz_1e21_V_per_m2": 0.54, "asymmetry": 0.41, "isotope": "33S", "quadrupole_coupling_size_MHz": 0.905, "highest_NQR_line_MHz": 0.465}}}, "structure": {"cell": {"a": 18.923, "b": 4.343, "c": 8.696, "beta": 103.38}, "sites": [["La", "4i", 0.1667, 0, 0.5832], ["La", "4i", 0.1712, 0, 0.0855], ["La", "4i", 0.4986, 0, 0.7379], ["Sb", "2a", 0, 0, 0], ["As", "2c", 0, 0, 0.5], ["As", "4i", 0.3341, 0, 0.1698], ["S", "4i", 0.3305, 0, 0.6627]], "relaxed_in": "r²SCAN+rVV10", "starting_structure": "a calculated one from the Alexandria database"}, "ground_state": {"method": "r²SCAN+rVV10", "program": "dft", "energy_above_hull_meV_per_atom": 28, "magnetic_order": "none"}, "notes_on_the_results": {"notes": ["By Löwdin's projections, As1's p orbital along the axis of Vzz holds 1.32 electrons, and the two across it 1.31 each on average; As2's p orbital along the axis of Vzz holds 1.32 electrons, and the two across it 1.32 each on average. These counts move charge from anions to cations, so they compare only between sites with like neighbours, and to about 0.03 electron. In our tests an imbalance of under 0.2 electron followed the gradient poorly.", "At La1, La2, La3, Sb and S, a coarser mesh of k-points may change the gradient by up to a quarter, or by 0.04 × 10²¹ V/m² where it is small."]}, "run_times": {"this_property": ["r²SCAN+rVV10 single point with electric field gradients, 2 runs (12 atoms): 21 s (288 k-points) and 29 s (600 k-points) on 16 vCPUs (AMD EPYC).", "r²SCAN+rVV10 single point (12 atoms, 288 k-points): 26 s on 16 vCPUs (AMD EPYC).", "Together these used 20 vCPU-minutes."]}}